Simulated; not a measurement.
{"formula": "Ba3PdSn3", "space_group": "C2/m", "property": "plasma frequency and Fermi velocity", "method": {"name": "r²SCAN", "program": "The DFT code and BoltzTraP2 26.3.1", "known_error": "In our tests on 28 metals, its plasma frequencies missed the measured ones by 13% in the median and were mostly too high, most of all in the magnets Fe and FeSn, at 1.7 and 2.6 times the measured."}, "notes": ["BoltzTraP2 interpolated the bands from 313 irreducible k-points. The sums over the Fermi surface are at 300 K, without spin–orbit coupling. The plasma frequency is Drude's, unscreened. All electrons are taken to have one mean free path λ, which isn't calculated. Correlations that make electrons heavier are left out."], "caution": "The crystal's structure or ground state is in some doubt; see the notes after the results.", "structure": {"cell": {"a": 12.488, "b": 4.909, "c": 16.505, "beta": 103.97}, "sites": [["Ba", "4i", -0.0194, 0, 0.3803], ["Ba", "4i", 0.1153, 0, 0.9217], ["Ba", "4i", 0.2158, 0, 0.2335], ["Pd", "4i", 0.3234, 0, 0.6205], ["Sn", "4i", 0.2863, 0, 0.4533], ["Sn", "4i", 0.4064, 0, 0.9243], ["Sn", "4i", 0.4874, 0, 0.7692]], "relaxed_in": "r²SCAN", "starting_structure": "a calculated one from the Alexandria database"}, "values": {"plasma_frequency_eV": 1.86, "rms_fermi_velocity_1e5_m_per_s": 4.32, "resistivity_times_mean_free_path_1e-16_ohm_m2": 62.2, "lowest_plasma_frequency_eV": 0.96, "highest_plasma_frequency_eV": 2.82, "resistivity_times_mean_free_path_along_best_axis_1e-16_ohm_m2": 27.3, "resistivity_times_mean_free_path_along_worst_axis_1e-16_ohm_m2": 235}, "ground_state": {"method": "r²SCAN", "program": "dft", "energy_above_hull_meV_per_atom": 70, "magnetic_order": "none"}, "notes_on_the_results": {"notes": ["The plasma frequency is 2.82 eV along b, 1.23 at 11° from the normal to the ab plane and 0.96 at 11° from a, with a root mean square of 1.86. On their own k-mesh, these sums have 0.25 states per eV and atom at the Fermi level.", "The resistivity times λ is 27.3 × 10⁻¹⁶ Ω m² along b, 135 at 12° from the normal to the ab plane and 235 at 12° from a, with a harmonic mean of 62.2.", "The remaining notes are on the crystal's structure and ground state.", "The crystal's relaxation moved far from the starting structure."]}, "run_times": {"this_property": ["r²SCAN single point with band energies, 5 runs (14 atoms, 120 k-points): from 31 s (bands at 124 k-points) to 3.2 min (bands at 320 k-points) on 16 vCPUs, summing to 6.1 min.", "BoltzTraP2, band interpolation and Boltzmann transport, 3 runs (14 atoms, 6 bands): from 4 s (124 irreducible k-points) to 5 s (58 irreducible k-points) on 4 vCPUs (AMD EPYC), summing to 13 s.", "Together these used 98 vCPU-minutes."]}}